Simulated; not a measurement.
{"formula": "Ag2CdSiTe4", "space_group": "I-42m", "property": "point defect", "of": {"defect": "P on Si's site"}, "method": {"name": "HSE06 supercell at one k-point, with the atoms held where r²SCAN+rVV10 left them after a search in PBEsol, and corrected for its size", "program": "VASP 6.6.1, with our DFT code for the band gap and the permittivities, and pydefect 0.10.1 for the correction", "known_error": "Twenty donors' levels were 0.13 eV from measured ones on average, but the eight deeper than 0.1 eV were 0.3 off and the worst 1.2."}, "notes": ["Charges from +1 to −1 were calculated, in a supercell of 48 atoms whose images lie 11.7 Å apart. There, at one mean-value k-point, away from Γ, VASP relaxed nine defect structures with PBEsol, and then, with r²SCAN+rVV10, the best at each charge that the defect held. A relaxation stops, often at its first step in the second functional, once it is predicted to gain under 4 meV more in the first or 8 meV in the second, and that gain is counted. One that runs out of steps may have up to 50 meV left. The size correction (after Kumagai and Oba) uses a static permittivity of 11.0 to 12.1 by axis.", "Only the nearest neighbours are listed, so longer bonds may be left out.", "The remaining notes are on the crystal's structure and ground state.", "r²SCAN+rVV10 puts Cu's and Ag's filled d levels too high, so such a compound's gap is typically 0.6 to 1.1 eV too narrow, and can close.", "With spin–orbit coupling a gap in r²SCAN+rVV10 is usually too narrow, so it needn't be nearer the real one than the gap without."], "caution": "Some of these results are doubtful; see the notes after them.", "values": {"host_band_gap_eV": 1.11, "stable_charges": [1, 0, -1], "transition_levels": [{"charges": "+1/0", "above_valence_band_eV": 0.64, "below_conduction_band_eV": 0.47}, {"charges": "0/-1", "above_valence_band_eV": 1.02, "below_conduction_band_eV": 0.09}]}, "structure": {"cell": {"a": 6.269, "c": 12.613}, "sites": [["Ag", "4d", 0, 0.5, 0.25], ["Cd", "2a", 0, 0, 0], ["Si", "2b", 0, 0, 0.5], ["Te", "8i", 0.2276, 0.2276, 0.3785]], "relaxed_in": "r²SCAN+rVV10", "starting_structure": "a calculated one, made by putting other elements into a structure from the Materials Project or the Crystallography Open Database and relaxing it with the learned potential PET-OMat"}, "ground_state": {"method": "r²SCAN+rVV10", "program": "our DFT code", "energy_above_hull_meV_per_atom": 13, "magnetic_order": "none"}, "notes_on_the_results": {"notes": ["VASP then ran HSE06 on three of the defect's structures and on the perfect cell, with the atoms held. Those are the states that were stable in r²SCAN or might become so, and the hybrid hasn't tested any other charge. The valence-band top is the perfect cell's highest level, moved by r²SCAN's step from its k-point to the true top, and the gap of 1.1 eV is HSE06's by our DFT code. These values leave out spin–orbit coupling, which narrows the ground state's gap by 0.19 eV.", "As the Fermi level rises through the gap, the defect's charge goes from +1 to 0, then −1. (+1/0) lies 0.64 eV above the valence-band top and 0.47 eV below the conduction-band bottom. (0/−1) lies 1.02 eV above the valence-band top and 0.09 eV below the conduction-band bottom.", "Counting from the valence-band top, the study from r²SCAN+rVV10's energies, in the same gap, has (+1/0) at 0.53 eV; (0/−1) at 0.93 eV.", "At a charge of +1, it has 4 Te at 2.52 Å, where Si had 4 Te at 2.53 Å. At a charge of 0, with one unpaired electron and 78% of the atoms' spin on four Te and one P, it has 4 Te at 2.59 Å, where Si had 4 Te at 2.53 Å. At a charge of −1, it has 4 Te at 2.64 to 2.67 Å, where Si had 4 Te at 2.53 Å.", "Not every starting structure settled in the search for a distortion that traps an electron at a charge of +1, so a lower state at a charge of 0 may have been missed.", "The level (0/−1) lies so near the conduction-band bottom that the charge −1 may not be stable."]}, "run_times": {"this_property": ["Our DFT code, r²SCAN single point, 2 runs (8 atoms): 8 s (36 k-points) and 8 s (147 k-points) on 4 vCPUs (AMD EPYC).", "Our DFT code, r²SCAN single point with band energies, 5 runs (8 atoms): from 7 s (5×5×5 k-mesh, bands at 11 k-points) to 16 s (5×5×5 k-mesh, bands at 61 k-points) on 4 vCPUs, summing to 55 s.", "Our DFT code, HSE06 single point with band energies (8 atoms, 75 k-points, bands at 2 k-points): 79 s on 16 vCPUs (AMD EPYC).", "Our DFT code, HSE06 single point (8 atoms, 75 k-points): 25 s on 16 vCPUs (Intel Xeon 6975P-C).", "Our DFT code, r²SCAN DFPT Γ-point phonons, permittivity and Born charges with their ground state (8 atoms, 147 k-points, further k-points of its own for the field's response): 4.5 min on 4 vCPUs (Intel Xeon 6975P-C).", "pydefect, finite-size charge corrections, 12 runs: 2 to 3 s each on 4 vCPUs, summing to 32 s.", "Its runs, timed or not, include those on the perfect crystal, and the semilocal search for the defect's structures."]}}